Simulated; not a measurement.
{"defect": "Fe in place of Ga", "passivant": "H", "place": "3.5 Å into the Al₀.₂₅Ga₀.₇₅N from interface 1, the Ga face, (0001), of Al₀.₂₅Ga₀.₇₅N under Al₂O₃", "stack": "Al₂O₃ on Al₀.₂₅Ga₀.₇₅N(0001)", "series": ["H beside an impurity on one Ga site of Al₀.₂₅Ga₀.₇₅N (at Ga119) in a stack of Al₂O₃ on Al₀.₂₅Ga₀.₇₅N(0001), by the impurity"], "model": "The clean cell has 285 atoms and is 11.5 × 11.5 Å in the plane. It repeats 13 Å of Al₀.₂₅Ga₀.₇₅N and 11 Å of amorphous Al₂O₃, with no vacuum. The cell is a periodic stack of 13 Å of Al₀.₂₅Ga₀.₇₅N(0001), at GaN's r²SCAN lattice in the plane, and 11 Å of amorphous Al₂O₃, of about 3.2 g/cm³. The alloy's Al atoms lie at random, while its band edges are those of an ordered crystal. The channel's two faces have 12 N–Al, 10 Ga–O, 4 Al–O, 3 N–H and 1 Ga–H bonds. The film has just enough oxygen to close every shell. The learned potentials NEP89 and PET-MAD melted the film and cooled it over about 110 ps, with restraints that kept the faces' chosen bonds, the layers and a small dipole, and hindered its crystallising. It was chosen from several such quenches for a clean gap and a weak field in the channel, in r²SCAN, as Al₂O₃ on GaN(0001), whose elements were then changed. r²SCAN made and undid 24 defects in it, to let it settle, and relaxed its atoms and its period. A real interface has many local structures, and this is only one model. The disorder of so small a cell leaves a built-in field of about 0.6 V/nm in the film, in HSE06, which shifts its levels with depth. The Al₂O₃ has partly ordered, following the crystal, with its O in five planes, so it is no true glass, though its band edges are taken as the glass's.", "method": "Plane-wave PAW DFT in our DFT code, with waves that fade out about a cutoff of 510 eV and end at 561, the one k-point (¼, ¼, ¼) and 0.01 eV of Gaussian smearing. The meta-GGA r²SCAN and the screened hybrid HSE06 each relaxed all the atoms, at a fixed lattice. The learned potential PET-MAD, which knows no charge, relaxed 52 starts of the bare defect and 86 with the passivant, and proposed their forms. Rough neutral single points, and then the relaxed states' orbitals, suggested which charges could be stable with the Fermi level between about -0.3 and 4.0 eV on HSE06's scale below. No charge past ±4 was tried, nor past ±2 in a cell that differs from the clean one only by an O atom or an added H. r²SCAN relaxed the likeliest forms, and any that were built by rule, with the charge +4, +3, +2, +1, 0, −1, −2, −3 or −4 when bare and +4, +3, +2, +1, 0, −1, −2, −3 or −4 with the passivant. In each charge that the bare defect or the passivated one held, it also relaxed any new form among the lowest two that another learned potential found from those forms and 32 or more distortions. For the bare and the passivated defect that search had two rounds, whose starts and forms are counted together, repeats included. The second had more and other distortions, and handed up to twice as many forms to r²SCAN. HSE06 relaxed the lowest of them, and further starts. Each charge's lowest state was then solved again with a free spin and a search for lower electronic states. A charge counts only if it stays at the defect, and its periodic images are removed by this study's own solution of Komsa and Pasquarello's model for layered dielectrics. The single points are only of the charges that HSE06 holds. So small a cell can't show a shallow level. A layer's band edges are calculated apart, in the same functional on a k-mesh, and lined up by the potential at its inner atoms. They are the bulk material's, and lack a thin layer's confinement, though a monolayer's are those of the lone sheet. A crystal's have r²SCAN's shift from spin–orbit coupling, which nothing else has, and a glass's lie in the tails of its bands. No energy has vibrations or temperature.", "known_errors": "Against 10 measured activation energies of H₂'s reaction with dangling bonds and of the H's loss, with zero-point terms, HSE06 was 0.35 eV off on average (16% of their size). That missed our marks, but beat predicting no change between like cases. The others' mean misses were: HISS 0.36 eV (17%), r²SCAN 0.39 eV (18%). At the Si and Ge of a channel, its barriers counted from H₂ in the gas were on average 0.33 eV too low (21%), and its energies to free an H atom 0.48 eV too high (18%). Some of the measured barriers count from H₂ dissolved in the oxide, which could move that first error by 0.1 eV (6%) either way. Those are all in Si, SiGe, SiC or SiO₂, and no other material's, passivant's or step's energy was checked. r²SCAN's anharmonic X–H stretches were on average 2.6% from 12 measured ones, some of them on free surfaces. That failed our check, as it did no better between like cases than predicting no change. Against 10 measured levels of dangling bonds at Si and SiC under SiO₂, HSE06 was 0.58 eV off on average (28% of the gap). That failed our check, as it did no better between like cases than predicting no change. On Si its +1/0 levels were on average 0.31 eV too low (28%), and its 0/−1 levels 0.13 eV too high (12%). On SiC those of a C adatom over a second-layer C, which may not be the measured centre, were 2.01 eV too high (62%). On the hollow site, which was tried afterwards, its +1/0 level was 0.43 eV too low (13%), and its 0/−1 level 0.92 eV too high (28%). Against 46 measured levels of main-group defects in bulk crystals, placed in the middle of such stacks' channels, HSE06 gave a value for 43, and was 0.13 eV off on average (7% of the gap). That missed our marks, but beat predicting no change between like cases. Against 24 measured levels of transition metals placed likewise, HSE06 was 0.18 eV off on average (13% of the gap). That passed our check. Against 9 measured levels in insulators, which are less surely assigned, HSE06 gave a value for 7, and was 0.54 eV off on average (8% of the insulator's calculated gap), mostly too low. That missed our marks, but beat predicting no change between like cases. Against 36 measured valence offsets at insulators, HSE06 was 0.73 eV off on average (36% of their size), mostly too low. That missed our marks, but beat predicting no change between like cases. HSE06's isotropic hyperfine couplings were a median of 22% from 9 measured ones. That missed our marks, but beat predicting no change between like cases. This stack's HSE06 barrier for holes from Al₀.₂₅Ga₀.₇₅N into amorphous Al₂O₃, at its (0001) face, is 0.77 eV (77%) under the median of 2 laboratories' measurements. This stack's HSE06 barrier for electrons from Al₀.₂₅Ga₀.₇₅N into amorphous Al₂O₃, at its (0001) face, is 0.64 eV (30%) under one laboratory's measurement. A 4×4 k-mesh moved r²SCAN's formation energies of seven defects by up to 0.03 eV (about 1%) in a stack on Si that is 12 Å wide, and a Si vacancy's by 0.18 eV (about 5%) in one of 11 Å. The search for forms had one round unless the method says two, and it can miss a lower one, above all in a glass. After one round, a harder search put some charge over 0.1 eV lower in r²SCAN in 18 of 70 random defects, by 0.55 eV on average (19% of those formation energies) and up to 1.3. After two, a third round did so in 8 of 50 others, by 0.47 eV on average (23% of those formation energies) and up to 1.0. A state with fewer than two unpaired electrons had our DFT code's light search for lower electronic states, and its standard one lowered none of 180 such states. In 139 defects, VASP's r²SCAN levels on the same structures differed by 0.02 eV on average (0.8% of the first layer's HSE06 gap). In 73 cases drawn at random, a wider search from another seed found a passivated form over 0.1 eV lower in r²SCAN for 21, by up to 3.44 eV (74% of its binding energy). In 69 cases, VASP's r²SCAN binding energy on the same structures differed by 0.03 eV on average (0.5%).", "notes": ["In HSE06's charge +2 and +1 the passivant isn't bonded to Fe286, as it is in the rest. A level between the two sorts moves the passivant, which may have a barrier.", "The lone interstitial: In HSE06's charge +1 it brings the new bonds Ga46–H286 and N61–H286. In HSE06's charge −1 it brings the new bonds Al47–H286, Ga48–H286 and Ga52–H286.", "At a level outside the gap of Al₀.₂₅Ga₀.₇₅N, one of the two charges would in time give its carrier to those bands. It stays at the defect here, since this thin cell's gap is wider or its own atoms hold it.", "With the passivant: In charge +1 it lies 1.9 Å into the Al₀.₂₅Ga₀.₇₅N from interface 1, the Ga face, (0001), of Al₀.₂₅Ga₀.₇₅N under Al₂O₃."], "conventions": "Edges, levels and orbitals count from each functional's own valence edge of Al₀.₂₅Ga₀.₇₅N, where that layer comes nearest to the bare defect, though a lone interstitial inside that layer counts from the edge at its own place. A built-in field makes that edge vary with depth, which moves any energy that changes the charge. A binding energy is what it takes to remove the passivant, and a reaction energy is negative where passivation gives energy off. An energy at an edge or at mid-gap has the Fermi level there in Al₀.₂₅Ga₀.₇₅N, and each defect in its lowest held charge. Atoms keep their numbers in the clean stack, added ones follow those, and z runs across the layers. Each near atom is at its periodic image nearest the defect, so a bond may cross the cell's edge. An IAO charge is an atom's charge in our DFT code's intrinsic atomic orbitals.", "band_edges_eV": {"HSE06": {"Al₀.₂₅Ga₀.₇₅N": {"valence": 0.0, "conduction": 3.71}, "amorphous Al₂O₃": {"valence": -0.21, "conduction": 5.22}}, "HISS": {"Al₀.₂₅Ga₀.₇₅N": {"valence": 0.0, "conduction": 4.6}, "amorphous Al₂O₃": {"valence": -0.44, "conduction": 6.07}}, "TASK": {"Al₀.₂₅Ga₀.₇₅N": {"valence": 0.0, "conduction": 3.67}, "amorphous Al₂O₃": {"valence": -0.06, "conduction": 6.06}}, "r²SCAN": {"Al₀.₂₅Ga₀.₇₅N": {"valence": 0.0, "conduction": 2.89}, "amorphous Al₂O₃": {"valence": 0.04, "conduction": 4.41}}, "G₀W₀ from HSE06, in the bulk crystal, on HSE06's scale, with no like correction to the defect's levels": {"known_error": "G₀W₀'s edges aren't shown to be better than the hybrids'. It has no vertex terms or vibrations, its gap of Si is 1.41 eV, or 26% over the 1.12 measured at room temperature, and a start from r²SCAN made seven crystals' gaps 6 to 15% narrower.", "Al₀.₂₅Ga₀.₇₅N": {"valence": -0.83, "conduction": 3.65}}}, "binding_energy_eV": {"against a free H atom": {"with both in charge +2": {"HSE06": 3.21, "HISS": 3.64, "r²SCAN": 2.68}, "with both in charge +1": {"HSE06": 3.31, "HISS": 3.68, "r²SCAN": 2.78}, "with both in charge 0": {"HSE06": 1.87, "HISS": 2.15, "r²SCAN": 1.77}, "with both in charge −1": {"HSE06": 0.68, "HISS": 0.42, "r²SCAN": 1.12}, "at the valence edge": {"HSE06": 3.31, "HISS": 3.68, "r²SCAN": 2.78}, "at mid-gap": {"HSE06": 1.87, "HISS": 2.15, "r²SCAN": 1.77}, "at the conduction edge": {"HSE06": 1.1, "HISS": 0.75, "r²SCAN": 1.56}}, "against interstitial H, as found at one place 5.0 Å into the Al₀.₂₅Ga₀.₇₅N": {"at the valence edge, where HSE06 gives that the charge +1": {"HSE06": 0.27, "r²SCAN": 0.26}, "at mid-gap, where HSE06 gives that the charge +1": {"HSE06": 0.68, "r²SCAN": 0.69}, "at the conduction edge, where HSE06 gives that the charge −1": {"HSE06": 0.13, "r²SCAN": 0.75}}}, "reaction_energy_at_mid-gap_eV": {"exchanging atoms with H₂ molecules": {"HSE06": 0.4, "HISS": 0.11, "r²SCAN": 0.57}}, "effect on the gap of Al₀.₂₅Ga₀.₇₅N": {"bare, it has a deep level in the gap; with the passivant, it has a deep level in the gap": ["HSE06", "HISS", "TASK", "r²SCAN"]}, "lowest_held_charges_as_the_Fermi_level_rises_through_that_gap": {"bare": {"HSE06": ["+1", "0", "−1"], "HISS": ["+1", "0", "−1"], "TASK": ["0", "−1"], "r²SCAN": ["+1", "0", "−1"]}, "passivated": {"HSE06": ["+1", "0"], "HISS": ["+1", "0", "−2"], "TASK": ["+1", "0"], "r²SCAN": ["+1", "0"]}}, "charge_transition_levels_eV": {"bare": {"+2/+1": {"HSE06": -0.28, "HISS": -0.26, "TASK": -0.54, "r²SCAN": -0.29}, "+1/0": {"HSE06": 0.24, "HISS": 0.31, "TASK": -0.01, "r²SCAN": 0.22}, "0/−1": {"HSE06": 2.94, "HISS": 3.05, "TASK": 3.25, "r²SCAN": 2.69}}, "passivated": {"+2/+1": {"HSE06": -0.38, "HISS": -0.3, "TASK": -0.7, "r²SCAN": -0.39}, "+1/0": {"HSE06": 1.68, "HISS": 1.85, "TASK": 1.85, "r²SCAN": 1.23}, "0/−1, which are never the lowest together in HSE06": {"HSE06": 4.13, "HISS": 4.77, "TASK": 3.7, "r²SCAN": 3.34}, "0/−2": {"HSE06": 4.03, "HISS": 4.52, "TASK": 3.69}, "−1/−2, which are never the lowest together in HSE06": {"HSE06": 3.94, "HISS": 4.27, "TASK": 3.68}}}, "agreement_of_the_functionals": {"spread_of_the_binding_energy_at_mid-gap": "0.38 eV, or 20% of HSE06's binding energy", "all_give_the_reaction_with_the_elements_one_sign": true}, "bare_at_mid-gap_in_HSE06": [{"charge": "0", "net_spin_moment_mu_B": 5, "atoms": [{"atom": "Fe286", "bonds_angstrom": {"N104": 1.962, "N134": 1.963, "N94": 1.963, "N105": 1.985}, "bond_angles_degrees": [107.6, 108.1, 108.9, 110.3, 110.7, 111.1], "iao_charge": 1.65}], "new_bonds_angstrom": {"N94–Fe286": 1.96, "N104–Fe286": 1.96, "N105–Fe286": 1.98, "N134–Fe286": 1.96}, "largest_move_of_a_host_atom_angstrom": {"within 5 Å": 0.03, "beyond": 0.0}, "hirshfeld_spins": {"Fe286": 4.06}, "hyperfine_couplings_MHz": [{"atom": "Fe286", "isotope": "Fe-57", "isotropic": -20.1, "principal_values": [-20.3, -20.1, -20.0]}, {"atom": "Ga149", "isotope": "Ga-69", "isotropic": 10.7, "principal_values": [9.3, 10.2, 12.7]}, {"atom": "N134", "isotope": "N-14", "isotropic": 5.2, "principal_values": [4.0, 4.3, 7.2]}, {"atom": "N94", "isotope": "N-14", "isotropic": 5.0, "principal_values": [4.0, 4.1, 7.0]}], "localised_orbitals": [{"eV": 3.79, "spin": "down", "filling": 0.0, "share_on_the_near_atoms": 0.96, "largest_shares": {"Fe286": 0.8}}, {"eV": 3.82, "spin": "down", "filling": 0.0, "share_on_the_near_atoms": 0.94, "largest_shares": {"Fe286": 0.8}}, {"eV": 3.97, "spin": "down", "filling": 0.0, "share_on_the_near_atoms": 0.88, "largest_shares": {"Fe286": 0.63}}], "included_correction_for_periodic_images_eV": 0.0}], "passivated_in_HSE06": [{"charge": "+2", "net_spin_moment_mu_B": 4, "atoms": [{"atom": "Fe286", "bonds_angstrom": {"N134": 1.892, "N104": 1.911, "N94": 1.928, "N105": 1.957}, "bond_angles_degrees": [106.0, 106.5, 108.2, 110.3, 111.5, 114.3], "iao_charge": 1.62}, {"atom": "H287", "bonds_angstrom": {"N91": 1.009}, "iao_charge": 0.25}, {"atom": "Ga76", "bonds_angstrom": {"N75": 1.876, "N61": 1.89, "N65": 1.896}, "bond_angles_degrees": [118.5, 120.4, 121.0], "iao_charge": 0.87, "iao_charge_in_the_clean_stack": 0.85}, {"atom": "N91", "bonds_angstrom": {"H287": 1.009, "Al106": 1.9, "Ga120": 1.961, "Ga110": 1.969}, "bond_angles_degrees": [95.5, 99.6, 113.1, 113.8, 114.8, 117.8], "iao_charge": -0.84, "iao_charge_in_the_clean_stack": -0.91}], "new_bonds_angstrom": {"N91–H287": 1.01, "N94–Fe286": 1.93, "N104–Fe286": 1.91, "N105–Fe286": 1.96, "N134–Fe286": 1.89}, "broken_bonds_angstrom": {"Ga76–N91": 2.91}, "largest_move_of_a_host_atom_angstrom": {"within 5 Å": 0.72, "beyond": 0.06}, "hirshfeld_spins": {"Fe286": 3.67}, "hyperfine_couplings_MHz": [{"atom": "Fe286", "isotope": "Fe-57", "isotropic": -19.4, "principal_values": [-23.1, -18.6, -16.6]}, {"atom": "N105", "isotope": "N-14", "isotropic": 6.4, "principal_values": [4.4, 5.6, 9.3]}, {"atom": "N94", "isotope": "N-14", "isotropic": 5.7, "principal_values": [3.7, 5.5, 7.8]}, {"atom": "N134", "isotope": "N-14", "isotropic": 1.4, "principal_values": [-7.3, 5.2, 6.2]}], "localised_orbitals": [{"eV": 0.42, "spin": "up", "filling": 0.0, "share_on_the_near_atoms": 0.77, "largest_shares": {"N134": 0.33, "Fe286": 0.2, "N104": 0.11, "N94": 0.07}}, {"eV": 2.52, "spin": "down", "filling": 0.0, "share_on_the_near_atoms": 0.9, "largest_shares": {"Fe286": 0.77}}, {"eV": 2.57, "spin": "down", "filling": 0.0, "share_on_the_near_atoms": 0.92, "largest_shares": {"Fe286": 0.78}}], "included_correction_for_periodic_images_eV": 0.4}, {"charge": "+1", "net_spin_moment_mu_B": 5, "atoms": [{"atom": "Fe286", "bonds_angstrom": {"N104": 1.949, "N94": 1.95, "N105": 1.963, "N134": 2.073}, "bond_angles_degrees": [107.0, 107.7, 108.8, 108.8, 110.3, 114.0], "iao_charge": 1.67}, {"atom": "H287", "bonds_angstrom": {"N134": 1.044}, "iao_charge": 0.32}], "new_bonds_angstrom": {"N94–Fe286": 1.95, "N104–Fe286": 1.95, "N105–Fe286": 1.96, "N134–Fe286": 2.07, "N134–H287": 1.04}, "largest_move_of_a_host_atom_angstrom": {"within 5 Å": 0.24, "beyond": 0.05}, "hirshfeld_spins": {"Fe286": 4.07}, "hyperfine_couplings_MHz": [{"atom": "Fe286", "isotope": "Fe-57", "isotropic": -18.9, "principal_values": [-19.3, -18.8, -18.6]}, {"atom": "H287", "isotope": "H-1", "isotropic": 8.2, "principal_values": [5.2, 5.4, 14.0]}, {"atom": "Ga110", "isotope": "Ga-69", "isotropic": 8.0, "principal_values": [6.5, 7.3, 10.2]}, {"atom": "N94", "isotope": "N-14", "isotropic": 5.1, "principal_values": [4.0, 4.1, 7.2]}], "localised_orbitals": [{"eV": 2.96, "spin": "down", "filling": 0.0, "share_on_the_near_atoms": 0.94, "largest_shares": {"Fe286": 0.79}}, {"eV": 2.97, "spin": "down", "filling": 0.0, "share_on_the_near_atoms": 0.94, "largest_shares": {"Fe286": 0.79}}, {"eV": 3.28, "spin": "down", "filling": 0.0, "share_on_the_near_atoms": 0.94, "largest_shares": {"Fe286": 0.74}}], "included_correction_for_periodic_images_eV": 0.13}, {"charge": "0", "net_spin_moment_mu_B": 4, "atoms": [{"atom": "Fe286", "bonds_angstrom": {"H287": 1.906, "N134": 1.926, "N104": 1.927, "N94": 1.932}, "bond_angles_degrees": [90.5, 92.0, 95.0, 119.3, 119.5, 120.6], "iao_charge": 1.26}, {"atom": "H287", "bonds_angstrom": {"N105": 1.019, "Fe286": 1.906}, "bond_angles_degrees": [178.4], "iao_charge": 0.23}], "new_bonds_angstrom": {"N94–Fe286": 1.93, "N104–Fe286": 1.93, "N105–H287": 1.02, "N134–Fe286": 1.93, "Fe286–H287": 1.91}, "largest_move_of_a_host_atom_angstrom": {"within 5 Å": 0.31, "beyond": 0.04}, "hirshfeld_spins": {"Fe286": 3.49}, "hyperfine_couplings_MHz": [{"atom": "Fe286", "isotope": "Fe-57", "isotropic": -24.2, "principal_values": [-34.0, -19.6, -19.1]}, {"atom": "Ga149", "isotope": "Ga-69", "isotropic": 17.2, "principal_values": [15.7, 17.0, 18.9]}, {"atom": "H287", "isotope": "H-1", "isotropic": 0.3, "principal_values": [-8.8, -8.7, 18.4]}, {"atom": "Ga139", "isotope": "Ga-69", "isotropic": 15.9, "principal_values": [14.4, 15.8, 17.4]}], "localised_orbitals": [{"eV": 0.25, "spin": "up", "filling": 1.0, "share_on_the_near_atoms": 0.76, "largest_shares": {"Fe286": 0.23, "N94": 0.2, "N104": 0.15, "N134": 0.09}}, {"eV": 0.32, "spin": "up", "filling": 1.0, "share_on_the_near_atoms": 0.76, "largest_shares": {"Fe286": 0.24, "N134": 0.22, "N104": 0.14, "N94": 0.09}}, {"eV": 0.61, "spin": "down", "filling": 1.0, "share_on_the_near_atoms": 0.91, "largest_shares": {"Fe286": 0.67}}, {"eV": 4.99, "spin": "down", "filling": 0.0, "share_on_the_near_atoms": 0.89, "largest_shares": {"Fe286": 0.7}}, {"eV": 5.04, "spin": "down", "filling": 0.0, "share_on_the_near_atoms": 0.87, "largest_shares": {"Fe286": 0.69}}, {"eV": 5.06, "spin": "down", "filling": 0.0, "share_on_the_near_atoms": 0.8, "largest_shares": {"Fe286": 0.57}}], "included_correction_for_periodic_images_eV": 0.0, "near_atoms_angstrom": {"H287": [-0.63, 0.63, -0.34], "Fe286": [0.63, -0.63, 0.34], "N105": [-1.31, 1.31, -0.68], "N94": [2.07, 0.33, -0.53], "N104": [-0.24, -2.09, -0.55], "N134": [0.25, -0.27, 2.19], "Ga150": [-1.08, 1.09, 2.61], "Al90": [-1.17, 1.14, -2.56], "Ga117": [-2.98, 0.64, 0.05], "N74": [0.16, -0.14, -3.04], "Ga120": [-0.68, 2.98, 0.11], "Ga89": [-0.26, -1.97, -2.47], "Ga116": [-2.01, -2.47, 0.09], "Ga139": [2.0, 0.26, 2.82], "Ga109": [3.36, -0.96, 0.12], "Ga149": [-0.31, -2.02, 2.84], "Ga118": [1.08, -3.34, 0.12], "N101": [-3.31, -1.18, -0.6], "N93": [2.89, -2.78, -0.47]}}, {"charge": "−1", "net_spin_moment_mu_B": 3, "atoms": [{"atom": "Fe286", "bonds_angstrom": {"H287": 1.484, "N134": 2.0, "N94": 2.031, "N105": 2.055, "N104": 2.094}, "iao_charge": 1.27}, {"atom": "H287", "bonds_angstrom": {"Fe286": 1.484}, "iao_charge": -0.13}], "new_bonds_angstrom": {"N94–Fe286": 2.03, "N104–Fe286": 2.09, "N105–Fe286": 2.05, "N134–Fe286": 2.0, "Fe286–H287": 1.48}, "largest_move_of_a_host_atom_angstrom": {"within 5 Å": 0.15, "beyond": 0.05}, "hirshfeld_spins": {"Fe286": 2.89}, "hyperfine_couplings_MHz": [{"atom": "H287", "isotope": "H-1", "isotropic": -124.5, "principal_values": [-148.9, -145.3, -79.2]}, {"atom": "Fe286", "isotope": "Fe-57", "isotropic": -22.4, "principal_values": [-39.8, -24.0, -3.5]}, {"atom": "N94", "isotope": "N-14", "isotropic": 1.3, "principal_values": [0.1, 1.5, 2.3]}, {"atom": "N134", "isotope": "N-14", "isotropic": 1.0, "principal_values": [0.2, 0.9, 1.9]}], "localised_orbitals": [{"eV": 0.57, "spin": "down", "filling": 1.0, "share_on_the_near_atoms": 0.71, "largest_shares": {"H287": 0.2, "N104": 0.12, "N134": 0.09, "N94": 0.08}}, {"eV": 0.75, "spin": "up", "filling": 1.0, "share_on_the_near_atoms": 0.79, "largest_shares": {"Fe286": 0.27, "N134": 0.2, "N105": 0.18, "N94": 0.05}}, {"eV": 0.97, "spin": "up", "filling": 1.0, "share_on_the_near_atoms": 0.8, "largest_shares": {"Fe286": 0.25, "N94": 0.24, "N105": 0.11, "N134": 0.1}}, {"eV": 1.49, "spin": "down", "filling": 1.0, "share_on_the_near_atoms": 0.94, "largest_shares": {"Fe286": 0.74}}, {"eV": 4.92, "spin": "up", "filling": 0.0, "share_on_the_near_atoms": 0.4, "largest_shares": {"Fe286": 0.14, "H287": 0.1, "N94": 0.03, "N105": 0.03}}, {"eV": 5.37, "spin": "down", "filling": 0.0, "share_on_the_near_atoms": 0.9, "largest_shares": {"Fe286": 0.72}}, {"eV": 5.71, "spin": "down", "filling": 0.0, "share_on_the_near_atoms": 0.42, "largest_shares": {"Fe286": 0.29}}], "included_correction_for_periodic_images_eV": 0.1}, {"charge": "−2", "net_spin_moment_mu_B": 4, "atoms": [{"atom": "Fe286", "bonds_angstrom": {"H287": 1.805, "N94": 2.05, "N134": 2.096, "N105": 2.118, "N104": 2.123}, "iao_charge": 1.27}, {"atom": "H287", "bonds_angstrom": {"Fe286": 1.805, "Ga110": 1.814, "Ga120": 1.879}, "bond_angles_degrees": [107.4, 108.3, 109.1], "iao_charge": -0.29}], "new_bonds_angstrom": {"N94–Fe286": 2.05, "N104–Fe286": 2.12, "N105–Fe286": 2.12, "Ga110–H287": 1.81, "Ga120–H287": 1.88, "N134–Fe286": 2.1, "Fe286–H287": 1.8}, "largest_move_of_a_host_atom_angstrom": {"within 5 Å": 0.21, "beyond": 0.23}, "hirshfeld_spins": {"Fe286": 3.5}, "hyperfine_couplings_MHz": [{"atom": "H287", "isotope": "H-1", "isotropic": 7.6, "principal_values": [-4.8, -3.6, 31.1]}, {"atom": "Fe286", "isotope": "Fe-57", "isotropic": -21.9, "principal_values": [-27.6, -27.0, -11.1]}, {"atom": "N94", "isotope": "N-14", "isotropic": 5.6, "principal_values": [4.8, 4.9, 6.9]}, {"atom": "N134", "isotope": "N-14", "isotropic": 5.3, "principal_values": [4.3, 5.1, 6.4]}], "localised_orbitals": [{"eV": 1.54, "spin": "up", "filling": 1.0, "share_on_the_near_atoms": 0.82, "largest_shares": {"Fe286": 0.32, "N94": 0.23, "N134": 0.1, "N105": 0.07}}, {"eV": 1.74, "spin": "down", "filling": 1.0, "share_on_the_near_atoms": 0.81, "largest_shares": {"H287": 0.33, "N94": 0.07, "N105": 0.07, "N91": 0.06}}, {"eV": 2.98, "spin": "down", "filling": 1.0, "share_on_the_near_atoms": 0.96, "largest_shares": {"Fe286": 0.82}}, {"eV": 3.09, "spin": "up", "filling": 1.0, "share_on_the_near_atoms": 0.88, "largest_shares": {"Fe286": 0.24, "H287": 0.23, "N105": 0.07, "N94": 0.06}}], "included_correction_for_periodic_images_eV": 0.42}], "hydrogen's_vibrations_in_r²SCAN": {"charge": "0", "harmonic_modes_of_its_H_with_all_other_atoms_held_per_cm": [832, 849, 3052], "their_zero_point_energy_eV": {"H": 0.293, "D": 0.208}}, "higher_forms_with_the_passivant": {"charge +2": {"r²SCAN": [{"eV_higher": 0.06, "net_spin_moment_mu_B": 4, "new_bonds_angstrom": {"N45–Al90": 2.07, "N94–Fe286": 1.91, "N104–Fe286": 1.88, "N105–Fe286": 1.98, "N105–H287": 1.02, "N134–Fe286": 1.84}, "broken_bonds_angstrom": {"Al90–N105": 3.05}}, {"eV_higher": 0.14, "net_spin_moment_mu_B": 2, "new_bonds_angstrom": {"N94–Fe286": 1.77, "N104–Fe286": 1.76, "N105–H287": 1.02, "N134–Fe286": 1.75, "Fe286–H287": 1.94}}, {"eV_higher": 0.27, "net_spin_moment_mu_B": 4, "new_bonds_angstrom": {"N94–Fe286": 1.89, "N104–Fe286": 1.88, "N105–Fe286": 2.12, "N105–H287": 1.03, "N134–Fe286": 1.86}}, {"eV_higher": 0.33, "net_spin_moment_mu_B": 4, "new_bonds_angstrom": {"N94–Fe286": 1.83, "N104–Fe286": 1.83, "N105–H287": 1.02, "N134–Fe286": 1.86, "Fe286–H287": 1.86}}, {"eV_higher": 0.39, "net_spin_moment_mu_B": 4, "new_bonds_angstrom": {"N94–Fe286": 1.85, "N104–H287": 1.03, "N105–Fe286": 1.87, "N134–Fe286": 1.88, "Fe286–H287": 1.9}}, {"eV_higher": 0.51, "net_spin_moment_mu_B": 0, "new_bonds_angstrom": {"N45–Al90": 2.05, "N94–Fe286": 1.83, "N104–Fe286": 1.82, "N105–Fe286": 1.87, "N105–H287": 1.02, "N134–Fe286": 1.81}, "broken_bonds_angstrom": {"Al90–N105": 3.07}}, {"eV_higher": 0.62, "net_spin_moment_mu_B": 0, "new_bonds_angstrom": {"Ga76–H287": 1.95, "N91–H287": 1.01, "N94–Fe286": 1.84, "N104–Fe286": 1.84, "N105–Fe286": 1.87, "N134–Fe286": 1.83}, "broken_bonds_angstrom": {"Ga76–N91": 2.91}}, {"eV_higher": 0.69, "net_spin_moment_mu_B": 0, "new_bonds_angstrom": {"N34–Ga79": 2.31, "N94–Fe286": 1.86, "N94–H287": 1.02, "N104–Fe286": 1.82, "N105–Fe286": 1.84, "N134–Fe286": 1.81}, "broken_bonds_angstrom": {"Ga79–N94": 2.96}}, {"eV_higher": 0.86, "net_spin_moment_mu_B": 0, "new_bonds_angstrom": {"N94–Fe286": 1.83, "N104–Fe286": 1.81, "N105–Fe286": 1.88, "N105–H287": 1.03, "Ga120–H287": 1.92, "N134–Fe286": 1.81}, "broken_bonds_angstrom": {"N105–Ga120": 2.78}}, {"eV_higher": 0.93, "net_spin_moment_mu_B": 0, "new_bonds_angstrom": {"N94–Fe286": 1.81, "N104–Fe286": 1.81, "N105–Fe286": 1.89, "N105–H287": 1.02, "Ga117–H287": 1.88, "N134–Fe286": 1.83}, "broken_bonds_angstrom": {"N105–Ga117": 2.72}}, {"eV_higher": 1.47, "net_spin_moment_mu_B": 0, "new_bonds_angstrom": {"N94–Fe286": 1.77, "N104–Fe286": 1.79, "N105–H287": 1.03, "N134–Fe286": 1.66, "Fe286–H287": 1.9}}, {"eV_higher": 1.71, "net_spin_moment_mu_B": 0, "new_bonds_angstrom": {"N94–H287": 1.02, "N104–Fe286": 1.79, "N105–Fe286": 1.81, "N134–Fe286": 1.66, "Fe286–H287": 1.87}}]}, "charge +1": {"r²SCAN": [{"eV_higher": 0.35, "net_spin_moment_mu_B": 5, "new_bonds_angstrom": {"N94–Fe286": 1.94, "N104–Fe286": 1.94, "N105–Fe286": 2.14, "N105–H287": 1.03, "N134–Fe286": 1.94}}, {"eV_higher": 0.39, "net_spin_moment_mu_B": 5, "new_bonds_angstrom": {"N94–Fe286": 1.96, "N99–H287": 1.02, "N104–Fe286": 1.94, "N105–Fe286": 2.03, "Ga120–H287": 1.91, "N134–Fe286": 1.96}, "broken_bonds_angstrom": {"N99–Ga120": 2.73}}, {"eV_higher": 0.48, "net_spin_moment_mu_B": 5, "new_bonds_angstrom": {"N94–Fe286": 1.91, "N104–H287": 1.04, "N105–Fe286": 1.92, "N134–Fe286": 1.97, "Fe286–H287": 1.85}}, {"eV_higher": 0.5, "net_spin_moment_mu_B": 3, "new_bonds_angstrom": {"N94–Fe286": 1.83, "N104–Fe286": 1.83, "N105–H287": 1.02, "N134–Fe286": 1.84, "Fe286–H287": 1.91}}, {"eV_higher": 0.53, "net_spin_moment_mu_B": 5, "new_bonds_angstrom": {"N94–H287": 1.03, "N104–Fe286": 1.9, "N105–Fe286": 1.92, "N134–Fe286": 1.97, "Fe286–H287": 1.84}}, {"eV_higher": 1.09, "net_spin_moment_mu_B": 3, "new_bonds_angstrom": {"N94–Fe286": 1.91, "N104–Fe286": 1.94, "N105–Fe286": 1.92, "N134–Fe286": 2.21, "N134–H287": 1.04}}, {"eV_higher": 1.2, "net_spin_moment_mu_B": 1, "new_bonds_angstrom": {"N94–Fe286": 1.83, "N104–Fe286": 1.82, "N105–H287": 1.03, "N134–Fe286": 1.79, "Fe286–H287": 1.85}}, {"eV_higher": 1.28, "net_spin_moment_mu_B": 1, "new_bonds_angstrom": {"N94–Fe286": 1.84, "N104–Fe286": 1.84, "N105–H287": 1.02, "N134–Fe286": 1.84, "Fe286–H287": 1.78}}, {"eV_higher": 1.38, "net_spin_moment_mu_B": 1, "new_bonds_angstrom": {"N94–H287": 1.02, "N104–Fe286": 1.81, "N105–Fe286": 1.86, "N134–Fe286": 1.82, "Fe286–H287": 1.87}}, {"eV_higher": 1.46, "net_spin_moment_mu_B": 1, "new_bonds_angstrom": {"N94–H287": 1.02, "N104–Fe286": 1.84, "N105–Fe286": 1.88, "N134–Fe286": 1.84, "Fe286–H287": 1.75}}, {"eV_higher": 1.68, "net_spin_moment_mu_B": 1, "new_bonds_angstrom": {"N45–Al90": 2.09, "N94–Fe286": 1.91, "N104–Fe286": 1.9, "N105–Fe286": 2.02, "N105–H287": 1.01, "N134–Fe286": 1.9}, "broken_bonds_angstrom": {"Al90–N105": 3.01}}, {"eV_higher": 1.92, "net_spin_moment_mu_B": 1, "new_bonds_angstrom": {"N91–H287": 1.03, "N94–Fe286": 1.94, "N104–Fe286": 1.92, "N105–Fe286": 2.01, "N134–Fe286": 1.92}}]}, "charge 0": {"r²SCAN": [{"eV_higher": 0.14, "net_spin_moment_mu_B": 4, "new_bonds_angstrom": {"N94–H287": 1.03, "N104–Fe286": 1.92, "N105–Fe286": 1.94, "N134–Fe286": 1.93, "Fe286–H287": 1.84}}, {"eV_higher": 0.61, "net_spin_moment_mu_B": 4, "new_bonds_angstrom": {"N94–Fe286": 2.05, "N104–Fe286": 1.97, "N105–Fe286": 2.0, "N134–Fe286": 2.3, "N134–H287": 1.04}}, {"eV_higher": 1.0, "net_spin_moment_mu_B": 2, "new_bonds_angstrom": {"N94–Fe286": 1.88, "N104–Fe286": 1.89, "N105–H287": 1.04, "N134–Fe286": 1.92, "Fe286–H287": 1.86}}, {"eV_higher": 1.12, "net_spin_moment_mu_B": 4, "new_bonds_angstrom": {"N94–Fe286": 1.97, "N104–Fe286": 2.01, "N105–Fe286": 1.99, "N134–Fe286": 1.98, "Fe286–H287": 1.5}}, {"eV_higher": 2.3, "net_spin_moment_mu_B": 0, "new_bonds_angstrom": {"N94–Fe286": 1.85, "N104–Fe286": 1.85, "N105–H287": 1.06, "N134–Fe286": 1.84, "Fe286–H287": 1.74}}, {"eV_higher": 2.36, "net_spin_moment_mu_B": 0, "new_bonds_angstrom": {"N94–Fe286": 1.89, "N104–Fe286": 2.04, "N105–Fe286": 1.91, "N134–Fe286": 1.9, "Fe286–H287": 1.46}}, {"eV_higher": 2.42, "net_spin_moment_mu_B": 0, "new_bonds_angstrom": {"N94–Fe286": 1.86, "N104–Fe286": 1.85, "N105–H287": 1.04, "N134–Fe286": 1.83, "Fe286–H287": 2.01}}, {"eV_higher": 2.58, "net_spin_moment_mu_B": 0, "new_bonds_angstrom": {"N94–H287": 1.04, "N104–Fe286": 1.86, "N105–Fe286": 1.89, "N134–Fe286": 1.83, "Fe286–H287": 1.93}}]}, "charge −1": {"r²SCAN": [{"eV_higher": 0.08, "net_spin_moment_mu_B": 3, "new_bonds_angstrom": {"N94–Fe286": 1.9, "N104–Fe286": 2.06, "N105–H287": 1.05, "N134–Fe286": 1.95, "Fe286–H287": 1.85}}, {"eV_higher": 0.19, "net_spin_moment_mu_B": 3, "new_bonds_angstrom": {"N94–H287": 1.04, "N104–Fe286": 2.07, "N105–Fe286": 1.91, "N134–Fe286": 1.97, "Fe286–H287": 1.8}}, {"eV_higher": 0.27, "net_spin_moment_mu_B": 5, "new_bonds_angstrom": {"N94–Fe286": 2.0, "N104–Fe286": 2.07, "N105–Fe286": 2.03, "Ga110–H287": 1.89, "Ga120–H287": 1.93, "N134–Fe286": 2.02, "Fe286–H287": 1.74}}, {"eV_higher": 0.37, "net_spin_moment_mu_B": 1, "new_bonds_angstrom": {"N94–Fe286": 1.97, "N104–Fe286": 2.09, "N105–Fe286": 2.04, "N134–Fe286": 1.99, "Fe286–H287": 1.48}}, {"eV_higher": 0.79, "net_spin_moment_mu_B": 1, "new_bonds_angstrom": {"N94–Fe286": 1.9, "N104–Fe286": 1.99, "N105–H287": 1.06, "N134–Fe286": 1.98, "Fe286–H287": 1.83}}, {"eV_higher": 0.88, "net_spin_moment_mu_B": 1, "new_bonds_angstrom": {"N94–H287": 1.05, "N104–Fe286": 2.03, "N105–Fe286": 1.91, "N134–Fe286": 1.98, "Fe286–H287": 1.79}}, {"eV_higher": 0.93, "net_spin_moment_mu_B": 3, "new_bonds_angstrom": {"N94–Fe286": 1.91, "N104–Fe286": 2.09, "N105–H287": 1.03, "N134–Fe286": 1.95}}]}}, "charges_tried_and_not_held_with_the_passivant": {"HSE06": {"−3": "an electron lay in the stack's own empty states, wholly or in part"}, "r²SCAN": {"−3": "an electron lay in the stack's own empty states, wholly or in part"}}, "run_times": ["r²SCAN relaxation in our DFT code, 27 runs (285 to 286 atoms): 55 to 366 s each on 16 vCPUs (AMD EPYC, Intel Xeon).", "search of the defect's forms with the learned potential PET-MAD, 6 runs (285 to 286 atoms): 235 to 506 s each on 16 vCPUs (AMD EPYC, Intel Xeon).", "r²SCAN single point with a search for lower states in our DFT code, 4 runs (285 to 286 atoms): 111 to 347 s each on 16 vCPUs (AMD EPYC, Intel Xeon).", "r²SCAN rough single points on the proposed forms in our DFT code, 18 runs (285 to 286 atoms): 80 to 224 s each on 16 vCPUs (AMD EPYC, AMD EPYC 9755, Intel Xeon, Intel Xeon 6975P-C).", "r²SCAN relaxation in our DFT code, 162 runs (285 to 286 atoms): 12 to 49 s each on one H100.", "relaxations with a learned potential, and not DFT, 26 runs (285 to 286 atoms): 5 to 28 s each on one shared H100.", "r²SCAN single point with a search for lower states in our DFT code, 10 runs (285 to 286 atoms): 24 to 42 s each on one H100.", "HSE06 relaxation in our DFT code, 5 runs (285 to 286 atoms): 204 to 664 s each on 16 vCPUs (AMD EPYC, Intel Xeon).", "HSE06 single point with a search for lower states in our DFT code (285 atoms): 36 s on one H200.", "HSE06 relaxation in our DFT code, 17 runs (285 to 286 atoms): 26 to 66 s each on one H100.", "HSE06 single point with a search for lower states in our DFT code, 10 runs (285 to 286 atoms): 36 to 249 s each on one H100.", "HISS single point with a search for lower states in our DFT code, 9 runs (285 to 286 atoms): 85 to 238 s each on one H100.", "HISS single point with a search for lower states in our DFT code (285 atoms): 59 s on one H200.", "TASK single point with a search for lower states in our DFT code, 9 runs (285 to 286 atoms): 20 to 36 s each on one H100.", "TASK single point with a search for lower states in our DFT code (285 atoms): 141 s on 16 vCPUs (AMD EPYC).", "r²SCAN displacements of hydrogen in our DFT code (286 atoms): 772 s on 16 vCPUs (Intel Xeon 6975P-C).", "HSE06 relaxation in our DFT code, 2 runs (286 atoms): 295 to 306 s each on 32 vCPUs (AMD EPYC).", "HSE06 single point with a search for lower states in our DFT code, 2 runs (286 atoms): 2,241 to 2,743 s each on 32 vCPUs (Intel Xeon)."]}